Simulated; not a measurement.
{"material": "amorphous SiO₂/largely crystalline HfO₂ with an oxide layer of 50% Gd and 50% Nb", "family": "dipole layers between amorphous silica and largely crystalline hafnia", "design": {"dopant": "Nb", "codopant": "Gd", "share": 50}, "added_cations_1e14_per_cm2": {"Gd": 3.63, "Nb": 3.63}, "method": "Learned potentials made this structure. NEP89 quenched the two films, and PET-MAD relaxed them, and then, with every mass set to 25 u, melted the middle of the stack at 5000 K, held it at 3200 K for 4.5 ps, cooled it to 1400 K in 9 ps and then to 100 K, and relaxed it. r²SCAN in VASP at 420 eV (PAW, Γ point, dipole correction) then relaxed it for up to 12 steps, towards 0.12 eV/Å. Atoms tagged 0 stayed where the potentials put them, and those tagged 2 moved as one body. A threshold shift is the vacuum step of a blank, which is the same stack with a layer of HfO₂, less this stack's. The learned potential is poor for open 4f shells, so it melted Y in place of Gd, and only the DFT relaxation tells the two apart. There Gd is trivalent, with its 4f electrons held in the core, so their levels are left out of the gap. Our DFT code has no PAW file of Eu, Gd or Yb with 4f in the core, so VASP calculated these cells. The undoped ones are our DFT code's.", "check_against_measurements": "This method missed its check: for six elements, differences between mean shifts were 0.32 V off, where 0.25 was allowed and predicting no change gives 0.44. That supports a large change's direction, and not its size. The other quantities are unchecked. Measured with Gd alone, in other stacks: about −0.35 V from a cap of unknown dose, though +0.11 V without the gate's silicon overlayer (Caraveo-Frescas et al., Applied Physics Letters, 2012). No measured shift was compared for Nb.", "limits": "There is no silicon channel, gate metal or fixed charge, and the layer was put at the interface by hand. The potentials have no explicit long-range electrostatics. PET-MAD's energies favour large dipoles more than r²SCAN's do, so it probably exaggerates differences between layers. The slab's free faces can set its gap. The melt's height is fixed by an assumed volume for each oxide, which the added thickness mostly repeats.", "note": "This is one small glass. Its step scatters from glass to glass by 0.6 to 1.2 V, depending on the layer, so only the mean of many is a prediction. A state's shares are of its weight inside VASP's PAW spheres, and another division would give other shares.", "zero_of_the_shifts": "The blank only adds HfO₂ to HfO₂, which should shift nothing, yet its vacuum step lies 0.26 ± 0.05 V from that of the stack with no layer, for an unknown cause. So the zero of these shifts is unsure by about that much, and those from the blank were mostly more negative than the measured ones. This layer's mean shift is negative from the blank and positive from the stack with no layer, so the calculation doesn't show which way it moves a threshold.", "threshold_shift_of_all_cells_V": {"mean": -0.213, "standard_error": 0.074, "cells": 127, "mean_from_the_stack_with_no_layer": 0.05}, "r2SCAN": {"vacuum_step_hafnia_less_silica_eV": -0.534, "slab_gap_eV": 2.197, "highest_filled_state_shares": {"O": 0.92, "Si": 0.0, "Hf": 0.08, "Gd": 0.0, "Nb": 0.0}, "lowest_empty_state_shares": {"O": 0.16, "Si": 0.02, "Hf": 0.01, "Gd": 0.01, "Nb": 0.8}, "threshold_shift_V": -0.88, "largest_force_left_eV_per_angstrom": 0.73, "dopants": {"Gd": {"effective_coordination_number": 5.46, "oxygen_bond_angstrom": 2.279, "share_of_its_oxygens_on_Si": 0.14, "share_of_its_oxygens_on_Hf": 0.73}, "Nb": {"effective_coordination_number": 4.39, "oxygen_bond_angstrom": 1.932, "share_of_its_oxygens_on_Si": 0.21, "share_of_its_oxygens_on_Hf": 0.63}}, "Si_O_Si_bridges": 45, "oxygens_on_one_Si": 6, "O_O_bonds": 0}, "structure_from_the_learned_potentials": {"cell_angstrom": [10.5, 10.5, 30.0], "elements": "O O O O O Si Si O Si Si Si O Si Si O O O Si O Si Si O O Si Si Si O O O O O Si O O O O O O O O Si O O O Si O O O O O O O O Si O O O Si Si O Si Si Si O Si O Si O O O O O Hf O O O Hf O Hf O O O O O O O Hf O O O Hf Hf O O O O Hf O O O O O O Hf Hf O Hf O Hf O O Hf O O Hf Hf O O Hf O Hf O Hf O Hf O Hf O O Hf O Hf O O Hf O O O O O O O Hf Hf O Gd O O O O Nb Gd O Gd O Nb O O Nb O O O Nb O Gd O O O", "tags": "101011000000111100101101001100010011001110100001010111001011010010110110211222221212112212212221212111111112222111222112211211122212121221211211111111111111111111111111", "positions_angstrom": [[9.679, 7.316, 10.488], [6.463, 9.793, 5.484], [8.35, 6.227, 12.431], [7.145, 3.904, 5.865], [5.995, 7.448, 12.083], [9.306, 0.786, 9.23], [5.062, 9.721, 6.322], [4.737, 3.018, 6.408], [2.286, 0.317, 6.402], [1.471, 7.931, 7.671], [6.609, 5.971, 8.757], [3.157, 4.156, 8.138], [2.017, 5.437, 12.06], [9.602, 5.963, 11.372], [1.279, 8.196, 9.256], [2.552, 4.129, 12.754], [5.326, 6.929, 8.383], [5.747, 4.28, 6.6], [2.624, 6.831, 12.625], [3.699, 2.698, 7.598], [0.169, 8.604, 10.349], [4.925, 2.927, 11.356], [3.79, 0.089, 5.766], [5.955, 3.17, 12.588], [8.681, 3.822, 6.433], [6.807, 9.943, 8.752], [9.857, 9.959, 9.991], [3.245, 9.266, 12.844], [4.597, 8.189, 6.212], [6.177, 4.528, 8.151], [0.676, 4.201, 8.777], [3.951, 2.102, 10.34], [8.748, 3.639, 8.053], [8.982, 10.395, 5.545], [0.394, 5.658, 12.265], [6.827, 5.806, 10.314], [1.889, 9.407, 7.114], [8.011, 6.479, 8.037], [9.767, 2.163, 9.961], [7.666, 0.773, 9.175], [2.156, 4.186, 9.414], [4.516, 2.015, 8.817], [6.255, 4.752, 12.621], [9.978, 0.842, 7.761], [9.97, 1.032, 6.145], [5.452, 10.163, 7.861], [8.366, 7.775, 5.722], [2.492, 2.81, 10.233], [2.732, 6.909, 7.419], [0.917, 8.795, 11.762], [0.962, 0.732, 5.538], [2.986, 7.164, 16.053], [3.719, 0.609, 10.948], [1.968, 8.287, 12.871], [9.45, 2.54, 5.786], [2.49, 1.681, 7.275], [7.988, 8.964, 12.737], [7.912, 9.303, 6.063], [6.69, 8.908, 11.785], [6.676, 9.109, 10.159], [9.066, 6.73, 6.777], [6.793, 6.064, 11.886], [4.341, 6.862, 7.073], [4.889, 5.607, 6.168], [4.105, 0.005, 12.388], [9.337, 5.275, 6.095], [9.739, 3.655, 9.318], [5.697, 10.076, 12.379], [0.046, 7.358, 7.107], [2.312, 5.417, 10.44], [9.252, 4.671, 10.478], [7.828, 9.237, 7.697], [9.5, 9.477, 22.976], [3.962, 9.664, 20.829], [1.183, 2.45, 20.316], [0.113, 0.727, 22.696], [6.832, 7.727, 24.067], [5.68, 2.477, 24.506], [4.241, 2.475, 22.986], [2.872, 9.468, 24.449], [9.878, 6.774, 15.365], [0.428, 5.977, 24.512], [3.891, 2.335, 20.544], [5.681, 5.98, 24.506], [3.478, 0.688, 18.533], [9.032, 2.628, 20.804], [6.833, 4.228, 24.072], [2.871, 5.972, 24.46], [0.972, 0.676, 18.69], [0.114, 4.225, 22.7], [9.498, 2.477, 22.979], [2.75, 7.703, 20.421], [2.835, 0.725, 22.501], [5.361, 4.225, 22.69], [2.872, 2.468, 24.465], [6.11, 0.914, 18.482], [9.499, 5.977, 22.975], [5.96, 3.302, 17.027], [0.429, 2.474, 24.516], [4.244, 4.844, 15.243], [6.074, 3.87, 19.616], [8.399, 9.233, 15.732], [3.584, 4.582, 18.581], [4.862, 2.5, 18.658], [2.876, 5.166, 16.694], [1.883, 1.126, 15.429], [8.356, 7.798, 14.44], [5.362, 7.723, 22.681], [4.244, 5.973, 22.986], [2.838, 7.713, 22.5], [8.12, 2.481, 24.444], [5.248, 9.62, 19.228], [4.209, 7.74, 18.91], [5.674, 9.941, 15.065], [1.581, 7.722, 24.085], [1.579, 4.222, 24.092], [8.088, 4.227, 22.487], [1.498, 6.325, 20.071], [5.179, 5.824, 19.204], [8.088, 0.731, 22.487], [6.829, 0.728, 24.069], [0.87, 9.008, 17.166], [2.449, 0.752, 20.359], [8.12, 9.478, 24.437], [8.218, 7.735, 20.366], [6.67, 8.992, 20.278], [7.502, 10.45, 17.033], [2.836, 4.215, 22.508], [0.43, 9.475, 24.513], [4.245, 9.473, 22.978], [1.552, 9.301, 20.153], [1.581, 0.723, 24.087], [0.609, 2.812, 17.439], [0.116, 7.728, 22.691], [8.026, 4.379, 20.309], [5.681, 9.477, 24.499], [8.12, 5.981, 24.439], [9.471, 9.343, 20.818], [8.091, 7.725, 22.484], [4.047, 5.965, 20.884], [9.23, 5.915, 20.889], [5.359, 0.727, 22.684], [9.992, 2.183, 19.129], [10.335, 9.411, 19.003], [9.062, 3.948, 18.566], [3.096, 3.008, 14.432], [4.18, 1.134, 13.536], [9.112, 7.945, 18.594], [7.996, 4.514, 15.562], [8.994, 0.473, 18.312], [6.219, 0.979, 14.2], [2.254, 4.379, 20.42], [6.95, 6.192, 19.912], [5.127, 7.9, 15.978], [6.683, 6.917, 14.856], [1.997, 1.508, 17.159], [3.435, 2.721, 16.95], [1.252, 8.399, 14.305], [1.043, 7.605, 16.063], [5.627, 5.984, 17.165], [7.382, 1.374, 15.559], [7.007, 1.93, 12.601], [6.178, 4.619, 15.848], [5.538, 2.991, 14.225], [10.001, 4.646, 16.522], [1.583, 4.263, 15.519], [6.179, 8.992, 17.503], [1.052, 6.076, 17.272]]}, "structure_after_r2SCAN": {"cell_angstrom": [10.5, 10.5, 30.0], "elements": "O O O O O Si Si O Si Si Si O Si Si O O O Si O Si Si O O Si Si Si O O O O O Si O O O O O O O O Si O O O Si O O O O O O O O Si O O O Si Si O Si Si Si O Si O Si O O O O O Hf O O O Hf O Hf O O O O O O O Hf O O O Hf Hf O O O O Hf O O O O O O Hf Hf O Hf O Hf O O Hf O O Hf Hf O O Hf O Hf O Hf O Hf O Hf O O Hf O Hf O O Hf O O O O O O O Hf Hf O Gd O O O O Nb Gd O Gd O Nb O O Nb O O O Nb O Gd O O O", "tags": "101011000000111100101101001100010011001110100001010111001011010010110110211222221212112212212221212111111112222111222112211211122212121221211211111111111111111111111111", "positions_angstrom": [[9.631, 7.35, 10.456], [6.463, 9.793, 5.484], [8.28, 6.266, 12.4], [7.145, 3.904, 5.865], [5.918, 7.506, 12.081], [9.293, 0.808, 9.228], [5.062, 9.721, 6.322], [4.737, 3.018, 6.408], [2.286, 0.317, 6.402], [1.471, 7.931, 7.671], [6.609, 5.971, 8.757], [3.157, 4.156, 8.138], [1.958, 5.549, 12.03], [9.523, 6.004, 11.349], [1.262, 8.211, 9.251], [2.529, 4.244, 12.699], [5.326, 6.929, 8.383], [5.747, 4.28, 6.6], [2.49, 6.938, 12.676], [3.699, 2.698, 7.598], [0.133, 8.625, 10.328], [4.928, 2.907, 11.362], [3.79, 0.089, 5.766], [5.839, 3.271, 12.661], [8.681, 3.822, 6.433], [6.807, 9.943, 8.752], [9.832, 9.977, 9.969], [3.143, 9.348, 12.943], [4.597, 8.189, 6.212], [6.177, 4.528, 8.151], [0.676, 4.201, 8.777], [3.911, 2.13, 10.348], [8.748, 3.639, 8.053], [8.982, 10.395, 5.545], [0.334, 5.703, 12.211], [6.792, 5.845, 10.312], [1.889, 9.407, 7.114], [8.011, 6.479, 8.037], [9.756, 2.18, 9.966], [7.652, 0.784, 9.171], [2.156, 4.252, 9.41], [4.516, 2.015, 8.817], [6.124, 4.852, 12.606], [9.978, 0.842, 7.761], [9.97, 1.032, 6.145], [5.452, 10.163, 7.861], [8.366, 7.775, 5.722], [2.489, 2.897, 10.236], [2.732, 6.909, 7.419], [0.856, 8.866, 11.742], [0.962, 0.732, 5.538], [2.639, 7.42, 16.092], [3.501, 0.702, 11.006], [1.838, 8.401, 12.924], [9.45, 2.54, 5.786], [2.49, 1.681, 7.275], [7.851, 9.078, 12.717], [7.912, 9.303, 6.063], [6.57, 8.981, 11.737], [6.688, 9.059, 10.107], [9.066, 6.73, 6.777], [6.731, 6.131, 11.876], [4.341, 6.862, 7.073], [4.889, 5.607, 6.168], [3.998, 0.072, 12.408], [9.337, 5.275, 6.095], [9.733, 3.672, 9.322], [5.544, 10.174, 12.114], [0.046, 7.358, 7.107], [2.294, 5.518, 10.408], [9.209, 4.703, 10.446], [7.828, 9.237, 7.697], [9.011, 10.128, 22.995], [3.503, 10.264, 20.874], [0.769, 3.031, 20.334], [-0.376, 1.379, 22.716], [6.343, 8.378, 24.086], [5.192, 3.128, 24.526], [3.752, 3.126, 23.006], [2.383, 10.12, 24.468], [9.523, 7.114, 15.387], [-0.061, 6.629, 24.531], [3.478, 2.9, 20.586], [5.192, 6.632, 24.526], [3.093, 1.2, 18.612], [8.622, 3.293, 20.839], [6.344, 4.879, 24.091], [2.382, 6.623, 24.479], [0.593, 1.187, 18.782], [-0.375, 4.877, 22.719], [9.009, 3.129, 22.998], [2.307, 8.322, 20.457], [2.346, 1.377, 22.52], [4.872, 4.876, 22.71], [2.383, 3.119, 24.484], [5.734, 1.4, 18.658], [9.01, 6.629, 22.994], [5.657, 3.767, 17.142], [-0.06, 3.126, 24.535], [3.962, 5.132, 15.206], [5.675, 4.473, 19.694], [8.092, 9.575, 15.806], [3.178, 5.111, 18.611], [4.584, 3.022, 18.765], [2.541, 5.405, 16.646], [1.65, 1.366, 15.564], [7.995, 8.144, 14.545], [4.873, 8.375, 22.7], [3.755, 6.625, 23.005], [2.349, 8.364, 22.52], [7.631, 3.132, 24.463], [4.704, 10.201, 19.227], [3.742, 8.292, 18.944], [5.66, 9.82, 14.652], [1.092, 8.374, 24.105], [1.09, 4.874, 24.111], [7.6, 4.878, 22.506], [1.015, 7.015, 20.025], [4.719, 6.399, 19.22], [7.599, 1.383, 22.506], [6.34, 1.379, 24.089], [0.445, 9.242, 17.378], [2.028, 1.356, 20.453], [7.631, 10.129, 24.456], [7.656, 8.408, 20.413], [6.118, 9.585, 20.32], [7.292, 10.532, 17.389], [2.347, 4.866, 22.527], [-0.059, 10.126, 24.533], [3.756, 10.125, 22.997], [1.107, 9.927, 20.316], [1.092, 1.374, 24.107], [0.237, 3.263, 17.469], [-0.372, 8.379, 22.711], [7.625, 5.024, 20.312], [5.192, 10.128, 24.519], [7.632, 6.632, 24.458], [9.032, 9.878, 20.848], [7.602, 8.376, 22.504], [3.569, 6.586, 20.905], [8.748, 6.604, 20.892], [4.87, 1.378, 22.704], [9.585, 2.785, 19.191], [9.961, 10.013, 19.092], [8.694, 4.526, 18.581], [2.925, 3.15, 14.439], [4.067, 1.18, 13.6], [8.266, 9.025, 18.503], [7.659, 4.712, 15.422], [8.681, 1.094, 18.449], [6.061, 1.112, 14.317], [1.773, 5.028, 20.406], [6.526, 6.817, 19.816], [4.746, 8.222, 15.95], [6.417, 7.094, 14.977], [1.672, 1.968, 17.256], [3.123, 3.207, 17.004], [1.032, 8.592, 14.312], [0.708, 7.909, 16.137], [5.238, 6.403, 17.214], [6.847, 1.497, 15.934], [6.95, 2.067, 12.811], [5.868, 5.025, 15.842], [5.282, 3.177, 14.235], [9.655, 4.914, 16.374], [1.301, 4.492, 15.422], [5.56, 9.546, 17.47], [0.715, 6.3, 17.241]]}, "run_times": ["melt and quench of 2 cells with the learned potential PET-MAD, 64 runs (168 atoms): 2,176 to 6,065 s each on 4 vCPUs (AMD EPYC, Intel Xeon).", "r²SCAN relaxation in VASP, 128 runs (168 atoms): 936 to 8,833 s each on 16 vCPUs (AMD EPYC, Intel Xeon).", "HSE06 single point in VASP, 4 runs (168 atoms): 1,689 to 2,091 s each on 16 vCPUs (AMD EPYC)."]}